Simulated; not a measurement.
{"formula": "BiAsSe3", "space_group": "P2_1/m", "property": "effective masses", "method": {"name": "r²SCAN+rVV10 without spin–orbit coupling or phonons, as the bare bands' conductivity masses, averaged over each edge's carriers at 300 K", "program": "The DFT code and BoltzTraP2 26.3.1", "known_error": "Without spin–orbit coupling, masses in compounds of Tl, Pb, Bi, Po or At can be far off, and in our tests on two lead chalcogenides were about four times the measured ones or more."}, "notes": ["A carrier's mass is the harmonic mean over directions.", "The distance to the next band is the least at one k-point, among the states within 0.1 eV of the edge.", "Spin–orbit coupling on its heavy atoms can change the masses markedly.", "Coordinates of k are in the reciprocal axes of the conventional cell.", "The remaining notes are on the crystal's structure and ground state.", "The ground state's two gaps alone don't show whether spin–orbit coupling has inverted the bands.", "Without spin–orbit coupling, the gap in r²SCAN+rVV10 of a compound of Pb, Bi or Po can be far wider than the real one, as it is in PbTe and Bi₂Te₃.", "With spin–orbit coupling a gap in r²SCAN+rVV10 is usually too narrow, unless the bands are inverted, so it needn't be nearer the real one than the gap without."], "structure": {"cell": {"a": 6.305, "b": 3.93, "c": 10.842, "beta": 96.2}, "sites": [["Bi", "2e", 0.1861, 0.25, 0.1335], ["As", "2e", 0.2596, 0.25, 0.4812], ["Se", "2e", 0.577, 0.25, 0.3692], ["Se", "2e", 0.7568, 0.25, 0.055], ["Se", "2e", 0.9303, 0.25, 0.6738]], "relaxed_in": "r²SCAN+rVV10", "starting_structure": "a calculated one from the Alexandria database"}, "values": {"electron_mass_mₑ": 0.26, "electron_masses_by_direction_mₑ": {"along b": 0.14, "at 5° from the normal to the ab plane": 0.35, "at 5° from a": 0.53}, "electron_density_of_states_mass_mₑ": 0.48, "effective_density_of_conduction_states_at_300_K_per_cm3": 8.2e+18, "conduction_bottom_at": "zone-boundary point k = (0.5, 0, −0.5)", "distance_to_the_next_conduction_band_eV": 0.43, "hole_mass_mₑ": 0.36, "hole_masses_by_direction_mₑ": {"at 6° from the normal to the ab plane": 0.27, "along b": 0.32, "at 6° from a": 0.66}, "hole_density_of_states_mass_mₑ": 0.58, "effective_density_of_valence_states_at_300_K_per_cm3": 1.1e+19, "valence_top_at": "near k = (0.14, 0, −0.02)", "distance_to_the_next_valence_band_eV": 0.53}, "ground_state": {"method": "r²SCAN+rVV10", "program": "dft", "energy_above_hull_meV_per_atom": 66, "magnetic_order": "none"}, "run_times": {"this_property": ["r²SCAN+rVV10 single point with band energies, 6 runs (10 atoms, 80 k-points): from 11 s (bands at 64 k-points) to 19 s (bands at 320 k-points) on 16 vCPUs (AMD EPYC), summing to 92 s.", "r²SCAN+rVV10 single point with band energies (10 atoms, 80 k-points, bands at 1 k-point): 13 s on 4 vCPUs (AMD EPYC).", "BoltzTraP2, band interpolation and Boltzmann transport (10 atoms, 4 bands, 656 irreducible k-points): 28 s on 4 vCPUs (AMD EPYC).", "Together these used 27 vCPU-minutes."]}}